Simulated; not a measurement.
{"step": "TiCl4* + H* → TiCl3* + HCl*", "covered_by": "H*, 12 in the cell, or 8.8 a nm²", "face": "γ-TiAl(110)", "about": "Part of a network of reactions for the thermal atomic layer deposition of TiAl on itself. The slab was cut from the crystal at rev-vdW-DF2's lattice (a = 2.808, c = 4.064 Å), and is 8.4 Å thick, with its lowest 57% of atoms held and Al outermost. Its indices are those of the usual four-atom cell, whose a is √2 times that one. In rev-vdW-DF2 it had the lowest surface energy, by only 1 to 3%, of 8 endings of 5 low-index faces that aren't polar, each in its smallest cell, at chemical potentials midway between those of the film's equilibria with its two neighbouring solids. In rev-vdW-DF2's tests of this slab with Cl, CO and an adatom, a finer k-mesh than the energies' moved an energy of adsorption by up to 0.02 eV (1.3%), a wider cell (where the site was the same) by 0.02 eV (1.4%), and more held layers by 0.09 eV (6.0%), where the percentages are of those energies' mean size. The film is taken to be this form of the crystal, though it may grow in another, or be amorphous. The clean slab has no moment in rev-vdW-DF2, but r²SCAN+rVV10 has a magnetic state that is 5 meV an atom lower, which isn't used.", "method": "Plane-wave PAW DFT in our DFT code. rev-vdW-DF2 made the structures and vibrations, from starts that learned potentials proposed, and r²SCAN+rVV10, optB88-vdW and RPBE are single points on those structures. optB88-vdW is close kin to rev-vdW-DF2, so their agreement shows little. RPBE has no dispersion, so it binds large fragments too weakly, to the slab and to each other. A star marks what is adsorbed. Energies are electronic, with no zero-point energy unless they say so. PET-MAD ran with D3 dispersion. The slab is Al48Ti36, with its lowest 48 atoms held, in a cell of 1.37 nm² by 25 Å, with a dipole correction. Its k-mesh is 2×2 shifted for structures and 3×3 for energies, which are extrapolated from a Gaussian smearing of 0.2 eV. Each energy had a search for lower electronic states. rev-vdW-DF2's also tested for a magnet, and the other methods have spin only where it found one. In a bond or a structure the slab's atoms are marked (s) and the layer's (l), and z is from the slab's highest atom under the layer alone. Atoms count as bonded within 1.22 times the sum of their covalent radii plus 0.1 Å, and hollows of different stacking aren't told apart. Wavenumbers are with the slab held still, so by the reduced mass the stretch of a bond to one of its atoms is too low, by up to about half where that atom is much the lighter. The layer is held still too, so the stretch of a heavy atom's bond to one of its light atoms can be several times too low. The layer's copies are spectators, and whatever the equation names is added to them. Every structure has that same count, which stay whole on the slab but are arranged anew, and its energy is taken against the layer alone, as its own search arranged it, which needn't be the lowest way. What is added can squeeze the spectators into the rest of a small cell, which can cost more than on a wide face at this coverage. Only a metal atom that is added, bare or in a complex, may bond to spectators, and not if one of its ligands is their like. Any other bond to one counts as another species, and so as another step. Whether such a layer would form, or last at a process's temperature, isn't tested here. Each reactant and product is at its lowest found, in a cell of its own with the whole layer. But TiCl4* was sought by landing the free molecule, so a lower form may lie behind a barrier. A path may pass through such a form, and the values still count from the given one.", "the_layer_alone_in_rev-vdW-DF2": {"copies_by_their_bonds": {"H to 1 Al and 2 Ti": 12}}, "search": "The learned potential PET-MAD began 36 scans and 80 guesses with the bonds half made, tried tops in 112 further arrangements of the spectators, and refined the lowest. DFT tried 1 of its lowest paths, and a lower one may exist. Moves between sites, of the spectators too, are taken to be faster than the step.", "known_errors": ["Against 15 barriers of small molecules on Ru, Rh, Ir and NiAl, derived from measurements (three are those of functionals that match molecular beams, one of them RPBE), the mean absolute error was 0.41 eV (46% of the mean size) in rev-vdW-DF2, 0.50 (55%) in r²SCAN+rVV10, 0.35 (39%) in optB88-vdW and 0.16 (18%) in RPBE. On average rev-vdW-DF2 put the 7 from the gas 0.56 eV (77%) too low, the 5 splittings on the surface 0.29 eV (31%) too low and the 3 recombinations 0.28 eV (22%) too high. In rev-vdW-DF2, 29 differences between them of over 0.2 eV (0.87 on average) were 58% off, and 86% had the right sign. So rev-vdW-DF2 missed our pass mark (0.2 eV and 25%, with differences under 50% off and 85% right in sign). RPBE met it. Trends between faces are barely tested. No measured case had a halogen, a precursor or a large ligand, or was on Mo or a silicide.", "In all 26 whole reactions that were checked against tabulated enthalpies (of metal halides, carbonyls and RuO₄), all four methods put the way from the gaseous precursor to the film too far uphill, by a mean 1.6 to 1.9 eV a molecule (47% to 57% of the mean size). Their spread doesn't show this error, and how it's shared among the steps is unknown.", "That check is of clean faces. Among spectators only two values were checked, water's binding among O on Ru and CO's barrier to burning among O on Rh (with 0.44 of a layer, against the measured 0.5), and the mean absolute error was 0.18 eV (20% of the mean size) in rev-vdW-DF2, 0.33 (37%) in r²SCAN+rVV10, 0.18 (21%) in optB88-vdW and 0.27 (30%) in RPBE. These are too few for a pass.", "A lower arrangement may exist. A fragment that is no step's reactant has seldom had such a start.", "Of 161 random states and tops on covered faces, a search twice as long from another seed found one lower by over 0.1 eV for 29 (18%), by 1.12 eV at most, and only a higher one for 25. It found one for 1 of the 2 that had none.", "In 14 random cases with no spin in the narrower cells, VASP's r²SCAN+rVV10 gave the saddles' heights over their two ends within 0.008 eV of this program's on average (1.0% of their mean size), and 0.04 eV at worst."], "outcome": "On the lowest proposed path DFT couldn't converge this step's saddle, so the barrier is only an estimate, which may be too high or too low. The top is no stationary point: DFT relaxed it with its reacting coordinates held where PET-MAD's path was highest, and with springs on any other bond within the adsorbate that was about to part. ", "top_above_the_reactants_eV": {"clean": {"rev-vdW-DF2": 2.27, "r²SCAN+rVV10": 2.45, "optB88-vdW": 2.32, "RPBE": 2.06}}, "in_rev-vdW-DF2": {"apart": {"TiCl4*": "Ti to 4 Al and 1 Ti; Cl to 1 Al (×4)", "H*": "H to 1 Al and 2 Ti"}, "at_the_top": {"bonds_to_the_slab_Å": {"Ti1–Ti(s)": [2.79], "Ti1–Al(s)": [2.83, 2.91, 2.91, 2.92], "Cl2–Al(s)": [2.32], "Cl4–Al(s)": [2.32], "Cl5–Al(s)": [2.32]}, "own_bonds_Å": {"Ti1–Cl2": 2.49, "Ti1–Cl3": 2.61, "Ti1–Cl4": 2.46, "Ti1–Cl5": 2.49, "Ti1–H6": 2.05, "Cl3–H6": 1.43}, "bader_charge_e": -1.35, "bader_charges_e": {"Ti1": 1.21, "Cl2": -0.77, "Cl3": -0.39, "Cl4": -0.76, "Cl5": -0.77, "H6": 0.14}, "work_function_eV": {"the_layer_alone": 3.82, "with_it": 4.63}, "moment_of_the_cell_μB": 0.67, "wavenumbers_cm-1": "520i 44 63 69 84 131 137 145 155 164 186 198 219 272 280 304 377 1396", "to_the_nearest_spectators_Å": ["Cl4–H(l) 3.13", "Cl2–H(l) 3.18", "Cl4–H(l) 3.18"], "structure_Å": "Ti1 0.00 0.00 1.64; Cl2 1.89 -1.45 2.39; Cl3 -1.41 -1.92 2.71; Cl4 -1.83 1.42 2.48; Cl5 1.53 1.78 2.47; H6 -0.61 -0.93 3.36; Ti(s) 0.03 0.18 -1.14; Al(s) -2.02 -1.26 -0.04; Al(s) 2.01 -1.24 0.08; Al(s) -1.95 1.59 0.17; Al(s) 1.86 1.69 0.18; H(l) -3.82 1.59 0.08; H(l) 4.03 -1.14 0.06; H(l) -1.94 4.55 1.98"}}, "doubts": ["Some of these results are doubtful; see the notes after them."], "notes_on_the_results": {"doubts": ["TiCl4* has a moment, but r²SCAN+rVV10 would make the whole slab a magnet. So that method ran without spin, and its energy includes rev-vdW-DF2's change with spin, of -0.02 eV.", "The top has a moment, but r²SCAN+rVV10 would make the whole slab a magnet. So that method ran without spin, and its energy includes rev-vdW-DF2's change with spin, of -0.02 eV.", "The clean face's top has a moment, but r²SCAN+rVV10 would make the whole slab a magnet. So that method ran without spin, and its energy includes rev-vdW-DF2's change with spin, of -0.00 eV.", "The clean face's top has a moment in RPBE that differs from rev-vdW-DF2's by over 2 μB, so that energy may include the slab's own magnetism."]}, "run_times": ["a search for a fragment's layers with the learned potential PET-MAD (116 atoms): 2,488 s on 16 vCPUs (AMD EPYC).", "anneals by molecular dynamics, and relaxations with a learned potential, and not DFT (96 atoms): 141 s on one shared H100.", "relaxations with a learned potential, and not DFT (96 atoms): 1 s on one shared H100.", "rev-vdW-DF2 relaxation of a slab in our DFT code, 5 runs (96 atoms): 57 to 167 s each on 16 vCPUs (AMD EPYC, Intel Xeon).", "rev-vdW-DF2 single point on a slab in our DFT code, with a search for lower electronic states, 4 runs (96 to 102 atoms): 23 to 331 s each on 16 vCPUs (AMD EPYC, Intel Xeon).", "a search for a fragment's poses with the learned potential PET-MAD (89 atoms): 2,151 s on 16 vCPUs (Intel Xeon).", "a search for a step's saddles with the learned potential PET-MAD, 2 runs (90 to 102 atoms): 3,485 to 4,276 s each on 16 vCPUs (Intel Xeon).", "a search for a fragment's poses among spectators with the learned potential PET-MAD (101 atoms): 498 s on 16 vCPUs (AMD EPYC).", "rev-vdW-DF2 search for a saddle and its ends in our DFT code, with the learned potential PET-MAD choosing the steps (102 atoms): 5,190 s on 16 vCPUs (AMD EPYC).", "r²SCAN+rVV10 single point on a slab in our DFT code, with a search for lower electronic states, 2 runs (96 to 102 atoms): 142 to 242 s each on 16 vCPUs (AMD EPYC, Intel Xeon).", "optB88-vdW single point on a slab in our DFT code, with a search for lower electronic states (96 atoms): 64 s on 16 vCPUs (Intel Xeon).", "RPBE single point on a slab in our DFT code, with a search for lower electronic states (96 atoms): 41 s on 16 vCPUs (AMD EPYC).", "rev-vdW-DF2 single point on a slab in our DFT code, with a search for lower electronic states (102 atoms): 160 s on 32 vCPUs (AMD EPYC).", "optB88-vdW single point on a slab in our DFT code, with a search for lower electronic states (102 atoms): 109 s on 32 vCPUs (AMD EPYC).", "RPBE single point on a slab in our DFT code, with a search for lower electronic states (102 atoms): 117 s on 32 vCPUs (AMD EPYC).", "rev-vdW-DF2 force constants of an adsorbate by finite differences in our DFT code (102 atoms): 909 s on 16 vCPUs (AMD EPYC)."]}